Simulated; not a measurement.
{"formula": "TbAgAs2", "space_group": "Pnma", "property": "vacancy", "of": {"defect": "Tb vacancy", "charge": 0}, "method": {"name": "r²SCAN supercell, relaxed in a fixed cell", "program": "our DFT code", "known_error": "In 25 pure metals the vacancy's energy was 0.3 eV from the measured one on average and up to 1.1 eV off; no alloy or metallic compound was checked, and of magnetic compounds only two oxides, whose O vacancies were 0.3 and 0.9 eV too high."}, "notes": ["It is in a supercell of 80 atoms that repeats every 8.9 Å.", "The 4f electrons of Tb are held in the core, so their moments are left out, and their number can't change beside a vacancy.", "In the compound the chemical potential of Tb is at most its element's, and wherever it is lower, the vacancy costs less by as much.", "The remaining notes are on the crystal's structure and ground state.", "Tb is calculated as trivalent, with its 4f electrons held in the core, so their moment and levels are left out. Its PAW file is pslibrary's, regenerated with an added f projector that was set by agreement with VASP."], "values": {"formation_energy_with_its_atom_put_in_its_element_eV": 5.64, "the_same_with_no_atom_moved_eV": 5.81, "element_as": "hcp Tb (space group P6_3/mmc; taken without spin, though weak 5d moments would lower that metal by about 20 meV per atom in r²SCAN with 4f frozen)", "change_of_net_moment_without_4f_moments_muB": 0.0}, "structure": {"cell": {"a": 21.023, "b": 3.956, "c": 3.975}, "sites": [["Tb", "4c", 0.1134, 0.25, 0.2326], ["Ag", "4c", 0.2499, 0.25, 0.7311], ["As", "4c", 0.0014, 0.25, 0.7077], ["As", "4c", 0.3425, 0.25, 0.232]], "relaxed_in": "r²SCAN", "starting_structure": "a calculated one from the Materials Project"}, "ground_state": {"method": "r²SCAN", "program": "our DFT code", "energy_above_hull_meV_per_atom": 29, "magnetic_order_without_4f_moments": "none"}, "notes_on_the_results": {"notes": ["Relaxing moves the nearest atoms: 8 As by between 0.06 Å inwards and 0.06 Å outwards; 4 Ag by 0.06 Å inwards.", "A learned potential (PET-OMat) gave DFT its first guess, and found no other low minimum by pushing the atoms around this vacancy."]}, "run_times": {"this_property": ["The learned potential PET-OMat, relaxations of a supercell with a vacancy (79 atoms, 1 defect position): 33 s on 16 vCPUs (AMD EPYC).", "Our DFT code, r²SCAN relaxation in a fixed cell, 2 runs (12 k-points): 2.1 min (80 atoms, 4 steps) and 2.2 min (79 atoms, 5 steps) on 16 vCPUs (AMD EPYC).", "Our DFT code, r²SCAN single point, 5 runs: from 48 s (16 atoms, 500 k-points) to 9.8 min (79 atoms, 100 k-points) on 16 vCPUs (AMD EPYC), summing to 18 min.", "Our DFT code, r²SCAN single point (16 atoms, 60 k-points): 50 s on 4 vCPUs (Intel Xeon).", "Together these used 6.1 vCPU-hours.", "Its runs, timed or not, include those on the perfect crystal, but not any shared ones behind its element's energy."]}}